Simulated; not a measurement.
{"series": "Ions by the loss of X from Ti(AsH3)X4, in the gas", "what_changes": "the ligand X", "about": "These values are gathered from the members' own records, and the series may have further members that aren't given here. A pair of members is compared in the methods that have both. The methods disagree on it if two put it in opposite orders, each by more than any stated margin, and it's otherwise too close to tell if one is within that margin. Signs are counted likewise. A percentage is null where the mean size is within the margin. Agreement between methods doesn't show that they're right.", "quantities": [{"quantity": "the threshold at 0 K of dissociative attachment, with the electron on what is lost, in eV"}, {"quantity": "the threshold at 0 K of dissociative ionisation, in eV", "methods_and_checks": ["A threshold is the least energy that an electron has to bring for the parts at rest, with no barrier or resonance calculated, and a negative one means that the step gives out energy. Single points in PySCF, in a triple-zeta basis with diffuse functions (quadruple zeta for CCSD(T)), on ωB97X-D3(BJ) structures, with a shared spin–orbit shift and, unless the value is vertical, zero-point energy. A member may never have been made. Each ion has the lowest form that any start reached. Other isomers weren't searched for, and may lie lower. The check that follows covers only the members that are marked as within it. On 16 measured thresholds of dissociative ionisation (of halomethanes, three hydrides and three carbonyls), ωB97M-V is off by a mean of 0.25 eV (2.1%), which passes the limit of 3% that was set beforehand, as do its trends."], "members": [{"member": "e⁻ + TiF4(AsH3) → TiF3(AsH3)⁺ + F + 2 e⁻ (X = F)", "ωB97M-V": 12.87, "PBE0-D3(BJ)": 12.72, "r²SCAN-D4": 12.9, "B2GP-PLYP-D3(BJ)": 12.79, "CCSD(T)": 12.92}, {"member": "e⁻ + TiCl4(AsH3) → TiCl3(AsH3)⁺ + Cl + 2 e⁻ (X = Cl)", "ωB97M-V": 10.8, "PBE0-D3(BJ)": 10.8, "r²SCAN-D4": 10.86, "B2GP-PLYP-D3(BJ)": 10.74, "CCSD(T)": 10.77}, {"member": "e⁻ + Ti(OMe)4(AsH3) → Ti(OMe)3(AsH3)⁺ + OCH3 + 2 e⁻ (X = OMe, methoxo)", "ωB97M-V": 9.31, "PBE0-D3(BJ)": 9.1, "r²SCAN-D4": 9.16, "B2GP-PLYP-D3(BJ)": 9.14}], "agreement": {"margin": 0.05, "all methods": {"on_each_member's_sign": {"agree": 3, "disagree": 0}, "on_each_pair's_order": {"agree": 3, "disagree": 0}}, "PBE0-D3(BJ) against ωB97M-V": {"on_each_member's_sign": {"agree": 3, "disagree": 0}, "on_each_pair's_order": {"agree": 3, "disagree": 0}, "mean_difference": -0.12, "mean_absolute_difference_as_percent_of_the_mean_size": 1.1, "mean_absolute_difference_in_changes_between_members_as_percent_of_their_mean_size": 5.9}, "r²SCAN-D4 against ωB97M-V": {"on_each_member's_sign": {"agree": 3, "disagree": 0}, "on_each_pair's_order": {"agree": 3, "disagree": 0}, "mean_difference": -0.02, "mean_absolute_difference_as_percent_of_the_mean_size": 0.7, "mean_absolute_difference_in_changes_between_members_as_percent_of_their_mean_size": 5.9}, "B2GP-PLYP-D3(BJ) against ωB97M-V": {"on_each_member's_sign": {"agree": 3, "disagree": 0}, "on_each_pair's_order": {"agree": 3, "disagree": 0}, "mean_difference": -0.103, "mean_absolute_difference_as_percent_of_the_mean_size": 0.9, "mean_absolute_difference_in_changes_between_members_as_percent_of_their_mean_size": 3.1}, "CCSD(T) against ωB97M-V": {"on_each_member's_sign": {"agree": 2, "disagree": 0}, "on_each_pair's_order": {"agree": 1, "disagree": 0}, "mean_difference": 0.01, "mean_absolute_difference_as_percent_of_the_mean_size": 0.3, "mean_absolute_difference_in_changes_between_members_as_percent_of_their_mean_size": 3.9}}}, {"quantity": "the threshold at 0 K of dissociative attachment, with the electron on what remains, in eV"}]}